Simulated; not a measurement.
{"material": "amorphous SiO₂/largely crystalline HfO₂ with an oxide layer of 50% Sc and 50% Tc", "family": "dipole layers between amorphous silica and largely crystalline hafnia", "design": {"dopant": "Sc", "codopant": "Tc", "share": 50}, "added_cations_1e14_per_cm2": {"Sc": 3.63, "Tc": 3.63}, "method": "Learned potentials made this structure. NEP89 quenched the two films, and PET-MAD relaxed them, and then, with every mass set to 25 u, melted the middle of the stack at 5000 K, held it at 3200 K for 4.5 ps, cooled it to 1400 K in 9 ps and then to 100 K, and relaxed it. r²SCAN at 500 eV (PAW, Γ point, dipole correction) then relaxed it for up to 12 steps, towards 0.12 eV/Å. Atoms tagged 0 stayed where the potentials put them, and those tagged 2 moved as one body. The undoped stacks' and crystalline oxides' values were calculated beforehand in the DFT code, with the same PAW files. A threshold shift is the vacuum step of a blank, which is the same stack with a layer of HfO₂, less this stack's. In trials with Tc alone, no chain of bonds joined the silica to the hafnia in 8 of 11 cells. The shift of such a cell is that of two separate faces with the oxide between them, and not of a bonded gate stack.", "check_against_measurements": "This method missed its check: for six elements, differences between mean shifts were 0.32 V off, where 0.25 was allowed and predicting no change gives 0.44. That supports a large change's direction, and not its size. The other quantities are unchecked. Measured with Sc alone, in other stacks: −0.05 V for a whole film of its oxide, with fixed charge taken out (Adachi et al., ECS Transactions 11(4), 157, 2007). No measured shift was compared for Tc.", "limits": "There is no silicon channel, gate metal or fixed charge, and the layer was put at the interface by hand. The potentials have no explicit long-range electrostatics. PET-MAD's energies favour large dipoles more than r²SCAN's do, so it probably exaggerates differences between layers. The slab's free faces can set its gap. The melt's height is fixed by an assumed volume for each oxide, which the added thickness mostly repeats.", "note": "This is one small glass. Its step scatters from glass to glass by 0.6 to 1.2 V, depending on the layer, so only the mean of many is a prediction. A state's shares are as the DFT code divides it among the atoms, and another division would give other shares.", "zero_of_the_shifts": "The blank only adds HfO₂ to HfO₂, which should shift nothing, yet its vacuum step lies 0.26 ± 0.05 V from that of the stack with no layer, for an unknown cause. So the zero of these shifts is unsure by about that much, and those from the blank were mostly more negative than the measured ones. This layer's mean shift is negative from the blank and positive from the stack with no layer, so the calculation doesn't show which way it moves a threshold.", "threshold_shift_of_all_cells_V": {"mean": -0.241, "standard_error": 0.084, "cells": 105, "mean_from_the_stack_with_no_layer": 0.039}, "r2SCAN": {"vacuum_step_hafnia_less_silica_eV": -0.386, "slab_gap_eV": 0.761, "highest_filled_state_shares": {"O": 0.31, "Si": 0.01, "Hf": 0.02, "Tc": 0.66, "Sc": 0.01}, "lowest_empty_state_shares": {"O": 0.49, "Si": 0.0, "Hf": 0.02, "Tc": 0.48, "Sc": 0.01}, "threshold_shift_V": -1.52, "largest_force_left_eV_per_angstrom": 0.069, "dopants": {"Sc": {"effective_coordination_number": 4.56, "oxygen_bond_angstrom": 2.066, "share_of_its_oxygens_on_Si": 0.19, "share_of_its_oxygens_on_Hf": 0.69}, "Tc": {"effective_coordination_number": 3.93, "oxygen_bond_angstrom": 1.746, "share_of_its_oxygens_on_Si": 0.12, "share_of_its_oxygens_on_Hf": 0.35}}, "Si_O_Si_bridges": 44, "oxygens_on_one_Si": 8, "O_O_bonds": 1}, "structure_from_the_learned_potentials": {"cell_angstrom": [10.5, 10.5, 31.0], "elements": "O O O O O Si O Si O O O O Si O Si O Si O Si O O O O Si O Si Si Si O Si O O O Si O Si Si O Si Si O O Si O O Si O Si O O O O O O O Si Si O O O O Si O O O O O O Si O O Si O Hf O O O O Hf Hf O O Hf O O Hf O O Hf O Hf O O O O O Hf O Hf O O O O O O O Hf O O O Hf Hf Hf O O Hf O Hf Hf O O O Hf Hf Hf O O O O O O Hf Hf Hf O O Hf O O O O O O Hf O O O O O O Tc Tc Tc O O O O O Sc O Sc O Sc Sc O O O O O O O Tc", "tags": "0001011101010110011000000001011011100000001011011100110001011111101111011222212112112211212122221211222212212112211212122211112221121112111112121111111111111111111111111111", "positions_angstrom": [[1.98, 3.914, 8.106], [7.871, 2.614, 8.223], [5.545, 5.747, 6.728], [4.287, 6.817, 9.117], [4.013, 0.08, 6.147], [1.852, 0.104, 12.28], [4.777, 4.974, 10.961], [0.986, 4.166, 11.653], [9.98, 6.447, 5.346], [9.065, 2.299, 12.863], [4.756, 4.007, 8.495], [4.817, 0.062, 12.788], [0.583, 4.335, 8.835], [5.143, 8.624, 11.018], [3.388, 7.631, 14.653], [0.914, 9.46, 9.085], [7.845, 2.907, 6.608], [0.692, 2.585, 11.474], [2.271, 10.172, 9.521], [8.814, 4.104, 6.087], [8.344, 1.584, 5.773], [6.611, 7.559, 8.405], [1.002, 4.284, 5.692], [5.262, 9.753, 6.764], [1.362, 9.98, 6.571], [8.335, 0.04, 6.295], [10.143, 5.045, 6.186], [9.996, 1.498, 11.787], [5.351, 8.254, 6.14], [4.611, 3.731, 15.095], [0.22, 0.161, 12.355], [2.798, 0.661, 8.399], [2.009, 6.73, 14.304], [4.299, 9.058, 12.356], [2.492, 1.142, 13.342], [9.176, 7.733, 5.984], [5.084, 4.227, 6.926], [10.095, 8.07, 7.281], [2.203, 3.553, 6.518], [0.196, 9.522, 7.636], [6.27, 3.27, 6.358], [4.989, 9.603, 8.35], [4.088, 1.46, 13.208], [9.394, 0.018, 7.55], [9.057, 1.27, 10.461], [5.079, 5.429, 9.414], [2.123, 1.965, 6.212], [4.071, 4.19, 12.209], [10.248, 4.672, 12.603], [6.687, 6.14, 9.085], [6.756, 10.362, 6.635], [8.835, 9.25, 5.366], [3.926, 7.088, 16.066], [4.482, 7.885, 13.485], [10.26, 2.956, 9.008], [2.582, 0.539, 6.8], [6.294, 7.138, 6.857], [3.07, 8.828, 9.748], [7.734, 7.048, 6.176], [4.558, 4.624, 13.704], [8.405, 3.76, 10.754], [8.771, 3.876, 12.376], [7.744, 4.402, 13.45], [2.435, 4.433, 12.317], [2.224, 0.62, 10.801], [10.331, 5.324, 7.788], [4.348, 2.594, 12.058], [0.908, 4.986, 10.266], [8.793, 2.635, 9.573], [4.517, 2.143, 14.616], [3.7, 4.014, 6.109], [4.581, 8.42, 9.467], [2.533, 8.998, 15.03], [1.878, 7.339, 24.127], [5.375, 0.656, 25.654], [0.127, 0.969, 23.828], [5.374, 3.463, 25.592], [5.769, 1.273, 17.316], [8.878, 2.089, 24.122], [3.09, 4.627, 18.13], [2.639, 9.179, 12.35], [1.875, 0.656, 25.649], [7.097, 3.18, 21.419], [1.939, 9.957, 21.515], [5.379, 8.716, 25.6], [5.378, 7.34, 24.131], [1.433, 1.844, 17.457], [6.936, 5.777, 17.836], [3.628, 10.004, 25.226], [1.838, 7.444, 22.008], [0.129, 10.006, 25.224], [3.965, 5.207, 21.198], [3.627, 0.97, 23.834], [8.878, 5.903, 25.652], [5.373, 5.902, 25.654], [7.131, 8.748, 23.649], [0.215, 6.696, 17.837], [0.127, 6.222, 23.832], [0.132, 3.146, 21.316], [5.521, 10.113, 21.418], [1.876, 5.902, 25.647], [3.627, 6.223, 23.832], [1.874, 3.463, 25.587], [7.127, 6.224, 23.839], [2.911, 1.38, 19.803], [3.621, 3.492, 23.637], [0.125, 4.752, 25.216], [3.98, 8.055, 19.958], [0.127, 8.743, 23.646], [10.063, 3.614, 15.534], [3.582, 3.238, 21.084], [3.623, 4.753, 25.218], [5.376, 2.088, 24.125], [5.294, 2.475, 21.896], [4.517, 6.02, 18.508], [7.129, 10.006, 25.23], [7.144, 7.625, 20.066], [1.876, 2.088, 24.118], [7.204, 9.038, 21.571], [1.88, 8.714, 25.596], [8.876, 3.464, 25.59], [0.122, 3.494, 23.633], [3.683, 7.873, 17.914], [5.344, 6.411, 20.408], [0.218, 8.954, 21.496], [8.876, 2.411, 21.982], [7.125, 3.497, 23.639], [7.127, 0.974, 23.84], [8.879, 8.715, 25.604], [4.408, 3.397, 19.006], [1.907, 2.469, 21.97], [7.125, 4.753, 25.223], [9.995, 3.454, 17.773], [3.784, 9.168, 21.627], [8.887, 7.452, 22.029], [8.882, 0.657, 25.651], [8.761, 6.291, 20.402], [8.824, 7.699, 17.834], [7.198, 7.24, 15.596], [0.039, 7.446, 19.93], [6.0, 3.844, 15.903], [3.636, 8.746, 23.644], [7.11, 2.589, 19.621], [8.878, 7.342, 24.132], [7.731, 9.809, 16.732], [0.686, 10.268, 19.209], [7.048, 5.145, 20.866], [1.111, 4.756, 17.269], [10.196, 9.029, 14.419], [8.166, 3.05, 17.168], [6.538, 0.327, 16.072], [0.841, 8.142, 15.189], [1.993, 0.628, 18.562], [8.964, 9.926, 21.322], [0.014, 6.477, 15.779], [5.368, 7.578, 22.05], [9.463, 5.24, 18.649], [10.262, 2.544, 19.485], [1.082, 4.801, 15.227], [3.106, 9.934, 17.875], [6.289, 3.19, 18.01], [5.391, 9.834, 15.359], [1.607, 6.071, 20.658], [8.012, 3.318, 15.134], [2.02, 4.164, 19.868], [5.743, 8.297, 17.76], [7.324, 1.36, 14.902], [3.302, 4.125, 16.03], [2.132, 6.588, 18.621], [10.296, 5.103, 21.216], [1.026, 8.424, 17.019], [7.186, 7.373, 17.256]]}, "structure_after_r2SCAN": {"cell_angstrom": [10.5, 10.5, 31.0], "elements": "O O O O O Si O Si O O O O Si O Si O Si O Si O O O O Si O Si Si Si O Si O O O Si O Si Si O Si Si O O Si O O Si O Si O O O O O O O Si Si O O O O Si O O O O O O Si O O Si O Hf O O O O Hf Hf O O Hf O O Hf O O Hf O Hf O O O O O Hf O Hf O O O O O O O Hf O O O Hf Hf Hf O O Hf O Hf Hf O O O Hf Hf Hf O O O O O O Hf Hf Hf O O Hf O O O O O O Hf O O O O O O Tc Tc Tc O O O O O Sc O Sc O Sc Sc O O O O O O O Tc", "tags": "0001011101010110011000000001011011100000001011011100110001011111101111011222212112112211212122221211222212212112211212122211112221121112111112121111111111111111111111111111", "positions_angstrom": [[1.98, 3.914, 8.106], [7.871, 2.614, 8.223], [5.545, 5.747, 6.728], [4.3, 6.784, 9.099], [4.013, 0.08, 6.147], [1.93, 0.036, 12.299], [4.846, 4.935, 10.961], [1.064, 4.141, 11.632], [9.98, 6.447, 5.346], [9.169, 2.295, 12.843], [4.756, 4.007, 8.495], [4.909, -0.003, 12.756], [0.583, 4.335, 8.835], [5.179, 8.604, 10.955], [3.719, 7.503, 14.66], [0.914, 9.46, 9.085], [7.845, 2.907, 6.608], [0.778, 2.558, 11.436], [2.29, 10.143, 9.514], [8.814, 4.104, 6.087], [8.344, 1.584, 5.773], [6.611, 7.559, 8.405], [1.002, 4.284, 5.692], [5.262, 9.753, 6.764], [1.362, 9.98, 6.571], [8.335, 0.04, 6.295], [10.143, 5.045, 6.186], [10.082, 1.476, 11.768], [5.351, 8.254, 6.14], [4.822, 3.627, 15.071], [0.299, 0.139, 12.341], [2.798, 0.661, 8.399], [2.315, 6.619, 14.344], [4.388, 8.996, 12.34], [2.593, 1.072, 13.349], [9.176, 7.733, 5.984], [5.084, 4.227, 6.926], [10.095, 8.07, 7.281], [2.203, 3.553, 6.518], [0.196, 9.522, 7.636], [6.27, 3.27, 6.358], [4.989, 9.603, 8.35], [4.189, 1.39, 13.186], [9.394, 0.018, 7.55], [9.112, 1.255, 10.454], [5.099, 5.414, 9.424], [2.123, 1.965, 6.212], [4.155, 4.122, 12.204], [10.313, 4.656, 12.54], [6.698, 6.135, 9.089], [6.756, 10.362, 6.635], [8.835, 9.25, 5.366], [4.34, 6.886, 16.006], [4.685, 7.784, 13.385], [10.26, 2.956, 9.008], [2.582, 0.539, 6.8], [6.294, 7.138, 6.857], [3.064, 8.777, 9.686], [7.734, 7.048, 6.176], [4.688, 4.529, 13.686], [8.413, 3.736, 10.75], [8.843, 3.87, 12.357], [7.844, 4.37, 13.462], [2.521, 4.383, 12.294], [2.308, 0.553, 10.816], [10.331, 5.324, 7.788], [4.408, 2.526, 12.024], [0.968, 4.973, 10.249], [8.801, 2.615, 9.58], [4.684, 2.051, 14.571], [3.7, 4.014, 6.109], [4.589, 8.394, 9.442], [2.954, 8.873, 15.122], [2.214, 7.189, 24.048], [5.712, 0.506, 25.576], [0.464, 0.819, 23.75], [5.711, 3.313, 25.514], [6.0, 1.112, 17.236], [9.215, 1.938, 24.043], [3.358, 4.456, 18.127], [2.723, 9.111, 12.368], [2.212, 0.506, 25.571], [7.429, 3.006, 21.333], [2.271, 9.792, 21.419], [5.716, 8.566, 25.522], [5.715, 7.19, 24.053], [1.75, 1.656, 17.362], [7.233, 5.65, 17.742], [3.965, 9.854, 25.148], [2.181, 7.3, 21.93], [0.466, 9.856, 25.146], [4.26, 5.069, 21.098], [3.964, 0.82, 23.756], [9.214, 5.753, 25.573], [5.709, 5.752, 25.576], [7.468, 8.598, 23.571], [0.502, 6.564, 17.8], [0.464, 6.072, 23.754], [0.478, 2.978, 21.214], [5.839, 9.93, 21.346], [2.212, 5.752, 25.569], [3.964, 6.073, 23.753], [2.21, 3.313, 25.509], [7.463, 6.074, 23.761], [3.172, 1.269, 19.753], [3.957, 3.342, 23.559], [0.461, 4.602, 25.138], [4.302, 7.916, 19.824], [0.464, 8.593, 23.568], [10.302, 3.518, 15.482], [3.906, 3.088, 21.057], [3.96, 4.603, 25.14], [5.713, 1.938, 24.047], [5.63, 2.316, 21.836], [4.791, 5.86, 18.401], [7.465, 9.856, 25.152], [7.461, 7.453, 19.974], [2.213, 1.938, 24.04], [7.531, 8.864, 21.484], [2.217, 8.564, 25.517], [9.212, 3.314, 25.512], [0.459, 3.344, 23.555], [3.843, 7.709, 17.806], [5.638, 6.263, 20.281], [0.544, 8.797, 21.412], [9.213, 2.264, 21.898], [7.462, 3.347, 23.561], [7.464, 0.823, 23.762], [9.216, 8.565, 25.525], [4.706, 3.245, 18.993], [2.232, 2.293, 21.922], [7.462, 4.603, 25.145], [10.231, 3.323, 17.71], [4.107, 8.977, 21.533], [9.19, 7.296, 21.964], [9.219, 0.507, 25.573], [9.051, 6.112, 20.358], [9.122, 7.611, 17.737], [7.496, 7.152, 15.519], [0.327, 7.284, 19.88], [6.224, 3.707, 15.852], [3.972, 8.596, 23.566], [7.413, 2.39, 19.544], [9.215, 7.192, 24.053], [8.049, 9.762, 16.678], [1.015, 10.076, 19.12], [7.344, 4.959, 20.766], [1.371, 4.602, 17.263], [10.587, 9.048, 14.571], [8.404, 2.916, 17.094], [6.812, 0.197, 15.996], [1.191, 8.036, 15.235], [2.31, 0.482, 18.5], [9.286, 9.76, 21.247], [0.245, 6.35, 15.779], [5.681, 7.401, 21.955], [9.716, 5.095, 18.591], [10.559, 2.379, 19.385], [1.323, 4.727, 15.236], [3.485, 9.866, 17.842], [6.544, 3.0, 17.964], [5.722, 9.661, 15.262], [1.894, 5.883, 20.631], [8.242, 3.22, 15.089], [2.284, 3.955, 19.889], [6.055, 8.173, 17.679], [7.532, 1.263, 14.818], [3.546, 4.004, 16.036], [2.432, 6.332, 18.669], [10.574, 4.925, 21.16], [1.717, 8.071, 17.107], [7.472, 7.245, 17.182]]}, "run_times": ["melt and quench of 2 cells with the learned potential PET-MAD, 64 runs (172 atoms): 2,296 to 7,483 s each on 4 vCPUs (AMD EPYC, Intel Xeon).", "r²SCAN relaxation, 128 runs (172 atoms): 174 to 1,281 s each on 16 vCPUs (AMD EPYC, Intel Xeon).", "HSE06 single point, 4 runs (172 atoms): 741 to 2,002 s each on 16 vCPUs (AMD EPYC, Intel Xeon)."]}